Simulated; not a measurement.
{"formula": "KBa2UO5", "space_group": "Immm", "property": "Bader charges", "method": {"name": "r²SCAN+U (U = 1 eV on uranium), with Bader's analysis of the density", "program": "our DFT code", "known_error": "In our tests on over 100 crystals, our DFT code's and VASP's mean charges of an element differed by 0.01 e in the median, and by about 0.3 e at most, in perchlorates, where our DFT code's match a calculation with all the electrons."}, "notes": ["A Bader charge is not an oxidation state: in a salt it's usually smaller, and in an alloy it also counts how the atoms share the space.", "Our own script averages the atoms' charges, and gives any maximum of the density on a bond between two like atoms of a non-metal or metalloid to those atoms.", "The values leave out spin–orbit coupling.", "The remaining notes are on the crystal's structure and ground state.", "The ground state's moments on uranium are the spins alone, without the orbital moments that spin–orbit coupling brings. The real moments on uranium, and their order, may be quite different, or they may vanish.", "In our tests on UO₂, CeO₂ and CeF₃, the gap in r²SCAN+U was about 1 to 3 eV too narrow (against the measured gaps in Chen and Kaltsoyannis, J. Phys. Chem. C 126, 11426, 2022; Lukens et al., Chemical Science, 2023; and Itoh et al., Journal of Luminescence, 2009).", "With spin–orbit coupling a gap in r²SCAN+U is usually too narrow, so it needn't be nearer the real one than the gap without.", "r²SCAN+U can choose the wrong magnetic order, or give one to a crystal that really has none."], "caution": "The crystal's structure or ground state is in some doubt; see the notes after the results.", "values": {"mean_charges_e": {"K": 0.87, "Ba": 1.53, "U": 2.75, "O": -1.33}, "mean_basin_volumes_Å3": {"K": 23.0, "Ba": 26.0, "U": 15.2, "O": 17.4}}, "structure": {"cell": {"a": 4.379, "b": 6.526, "c": 12.431}, "sites": [["K", "2a", 0, 0, 0], ["Ba", "4j", 0.5, 0, 0.2755], ["U", "2c", 0.5, 0.5, 0], ["O", "2d", 0.5, 0, 0.5], ["O", "8l", 0, 0.2188, 0.3709]], "relaxed_in": "r²SCAN+U (U = 1 eV on uranium)", "starting_structure": "a calculated one from the Alexandria database"}, "ground_state": {"method": "r²SCAN+U", "program": "our DFT code", "energy_above_hull_meV_per_atom": 12, "magnetic_order": "antiferromagnetic"}, "notes_on_the_results": {"notes": ["The remaining notes are on the crystal's structure and ground state.", "One compound that might be among its lowest competing phases, Ba₁₇U₁₁O₄₂ (from the Materials Project, space group P-1, with 70 atoms in its primitive cell), went uncalculated, so the energy above the hull may be too low."]}, "run_times": {"this_property": ["Our DFT code, r²SCAN+U single point with Bader charges (18 atoms, 120 k-points, spin-polarised): 26 s on 16 vCPUs (Intel Xeon)."]}}